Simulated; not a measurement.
{"formula": "EuZn", "space_group": "Pm-3m", "property": "altermagnetism and spin splitting", "method": {"name": "r²SCAN", "program": "dft", "known_error": "Its classing of a given order agreed with a second analysis for all 137 antiferromagnets in our tests, so it is as sure as the calculated order and structure."}, "notes": ["These values belong to the calculated collinear order, which may well not be the real one, and another order would have others.", "The remaining notes are on the crystal's structure and ground state.", "r²SCAN puts Eu's filled 4f levels too high, which narrows the gap of a compound of divalent Eu or closes it, and its volume can be 5% too small.", "r²SCAN can choose the wrong magnetic order in a metal."], "caution": "The crystal's structure or ground state is in some doubt; see the notes after the results.", "values": {"is_altermagnet": false, "largest_spin_moment_within_a_sphere_μB": 6.9}, "structure": {"cell": {"a": 3.719}, "sites": [["Eu", "1a", 0, 0, 0], ["Zn", "1b", 0.5, 0.5, 0.5]], "relaxed_in": "r²SCAN", "starting_structure": "a measured one from the Crystallography Open Database"}, "ground_state": {"method": "r²SCAN", "program": "dft", "energy_above_hull_meV_per_atom": 0, "magnetic_order": "antiferromagnetic"}, "notes_on_the_results": {"notes": ["In the calculated order, spins are opposed in 2/3 of the Eu–Eu pairs at 3.72 Å and in 2/3 at 5.26 Å. The real crystal's pattern can be another.", "It isn't an altermagnet, since a translation takes one spin's atoms to the other's, which makes the two spins' bands the same at every k-point. None of the orders that were searched is one.", "The remaining notes are on the crystal's structure and ground state.", "Its volume ends 7% smaller than in the measured structure from which it began, which is beyond the usual error.", "Learned potentials relaxed some other structures of this formula and put them higher, and DFT didn't calculate them, so one may still be lower.", "In its magnetic order, a distortion strains the crystal by up to 0.9%, which is averaged out in the structure that is given."]}}